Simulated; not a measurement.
{"step": "Rh(C2H5)F5* → Rh(C2H4)F5* + H*", "face": "RhAl(110)", "about": "Part of a network of reactions for the thermal atomic layer deposition of RhAl on itself. The slab was cut from the crystal at rev-vdW-DF2's lattice (a = 2.990 Å), and is 6.4 Å thick, with its lowest 50% of atoms held and Al and Rh outermost. In rev-vdW-DF2 it had the lowest surface energy of 8 endings of 5 low-index faces that aren't polar, each in its smallest cell, at chemical potentials midway between those of the film's equilibria with its two neighbouring solids. In rev-vdW-DF2's tests of this slab with Cl, CO and an adatom, a finer k-mesh than the energies' moved an energy of adsorption by up to 0.04 eV (2.3%), a wider cell (where the site was the same) by 0.009 eV (0.5%), and more held layers by 0.06 eV (3.7%), where the percentages are of those energies' mean size.", "method": "Plane-wave PAW DFT in our DFT code. rev-vdW-DF2 made the structures and vibrations, from starts that learned potentials proposed, and r²SCAN+rVV10, optB88-vdW and RPBE are single points on those structures. optB88-vdW is close kin to rev-vdW-DF2, so their agreement shows little, and RPBE has no dispersion, so it binds large fragments too weakly. A star marks what is adsorbed. Each fragment is alone in its cell on a clean face, where a film that grows is crowded and rough. Energies are electronic, with no zero-point energy unless they say so. The slab is Al32Rh32, with its lowest 32 atoms held, in a cell of 1.01 nm² by 25 Å, with a dipole correction. Its k-mesh is 2×2 shifted for structures and 3×3 for energies, which are extrapolated from a Gaussian smearing of 0.2 eV. Each energy had a search for lower electronic states. rev-vdW-DF2's also tested for a magnet, and the other methods have spin only where it found one. Wavenumbers are with the slab held still, so by the reduced mass the stretch of a bond to one of its atoms is too low, by up to about half where that atom is much the lighter. Reactants and products are each at their lowest found, and apart, from runs that aren't among those timed here. Atoms count as bonded within 1.22 times the sum of their covalent radii plus 0.1 Å, and hollows of different stacking aren't told apart.", "search": "The learned potential PET-MAD began 18 scans and 40 guesses with the bonds half made, and refined the lowest, which it also tried at 24 other places. Another learned potential climbed from 32 copies of the lowest tops. DFT tried 2 of the lowest paths, and a lower one may exist. Moves between sites and conformers are taken to be faster than the step. One calculator jumped between all these structures, which is the likely cause of any warning on its trajectory's energy.", "known_errors": ["Against 15 barriers of small molecules on Ru, Rh, Ir and NiAl, derived from measurements (three are those of functionals that match molecular beams, one of them RPBE), the mean absolute error was 0.41 eV (46% of the mean size) in rev-vdW-DF2, 0.50 (55%) in r²SCAN+rVV10, 0.35 (39%) in optB88-vdW and 0.16 (18%) in RPBE. On average rev-vdW-DF2 put the 7 from the gas 0.56 eV (77%) too low, the 5 splittings on the surface 0.29 eV (31%) too low and the 3 recombinations 0.28 eV (22%) too high. In rev-vdW-DF2, 29 differences between them of over 0.2 eV (0.87 on average) were 58% off, and 86% had the right sign. So rev-vdW-DF2 missed our pass mark (0.2 eV and 25%, with differences under 50% off and 85% right in sign). RPBE met it. Trends between faces are barely tested. No measured case had a halogen, a precursor or a large ligand, or was on Mo or a silicide.", "In all 26 whole reactions that were checked against tabulated enthalpies (of metal halides, carbonyls and RuO₄), all four methods put the way from the gaseous precursor to the film too far uphill, by a mean 1.6 to 1.9 eV a molecule (47% to 57% of the mean size). Their spread doesn't show this error, and how it's shared among the steps is unknown.", "A random 162 steps were searched again on PET-MAD alone, about three times as hard and from another seed. In rev-vdW-DF2 its top was over 0.1 eV lower (about 14% of a typical barrier) in 24, and that much higher in 11. Only 10 of the lower ones were converged saddles that lead to the products, and those were at most 0.5 eV lower.", "As a test of the program alone, VASP made r²SCAN+rVV10 single points on the same structures for 1099 steps of smaller fragments without spin. Its barriers differed from our DFT code's by a mean 0.004 eV (0.6% of their mean size), and by at most 0.03."], "outcome": "On the lowest proposed path DFT couldn't converge this step's saddle, so the barrier is only an estimate, which may be too high or too low. The top is no stationary point: DFT relaxed it with its reacting coordinates held where PET-MAD's path was highest, and with springs on any other bond within the adsorbate that was about to part. ", "in_rev-vdW-DF2": {"apart": {"Rh(C2H4)F5*": "F to 1 Al (×3)", "H*": "H to 1 Al and 2 Rh"}, "at_the_top": {"bonds_to_the_slab_Å": {"Rh1–Rh(s)": [2.89], "C5–Rh(s)": [2.37], "H7–Rh(s)": [1.65], "F10–Al(s)": [1.75], "F12–Al(s)": [1.76], "F13–Al(s)": [1.74]}, "own_bonds_Å": {"Rh1–C2": 2.02, "C2–C5": 1.52, "Rh1–F9": 1.88, "Rh1–F10": 2.28, "Rh1–F11": 1.88, "Rh1–F12": 2.27, "Rh1–F13": 2.25}, "bader_charge_e": -2.31, "bader_charges_e": {"Rh1": 1.25, "C2": -0.04, "C5": -0.14, "F9": -0.51, "F10": -0.85, "F11": -0.51, "F12": -0.83, "F13": -0.83}, "work_function_eV": {"clean": 5.05, "with_it": 6.41}, "d_band_centre_of_the_bonded_atoms_when_clean_eV": -1.61, "largest_move_of_a_slab_atom_Å": 0.26, "wavenumbers_cm-1": "951i 44 55 61 74 104 117 128 161 166 193 201 217 240 255 272 279 310 420 463 494 517 539 586 601 704 728 969 992 1080 1163 1190 1368 1376 1786 2860 2920 2936 3039", "structure_Å": "Rh1 0.00 0.00 2.63; C2 1.85 0.76 2.87; H3 2.58 0.00 2.53; H4 1.93 0.80 3.98; C5 2.08 2.16 2.34; H6 1.24 2.83 2.59; H7 2.88 2.93 1.22; H8 2.97 2.56 2.85; F9 0.38 -1.27 3.96; F10 -2.09 -0.59 1.95; F11 -0.59 1.20 3.96; F12 0.73 -1.94 1.70; F13 -0.82 1.88 1.70; Rh(s) 0.30 -0.17 -0.25; Rh(s) 2.05 2.25 -0.03; Al(s) -2.36 -0.23 0.25; Al(s) 1.18 -2.66 0.15; Al(s) -0.59 2.25 0.02"}}, "notes": ["Rh(C2H5)F5* has no energy, as it relaxed to Rh(C2H5)F3* + 2 F*."], "run_times": ["a search for a fragment's poses with the learned potential PET-MAD (77 atoms): 782 s on 16 vCPUs (Intel Xeon).", "a search for a step's saddles with the learned potential PET-MAD (77 atoms): 1,367 s on 16 vCPUs (AMD EPYC).", "rev-vdW-DF2 search for a saddle and its ends in our DFT code, with the learned potential PET-MAD choosing the steps (77 atoms): 824 s on 16 vCPUs (Intel Xeon).", "rev-vdW-DF2 relaxation of a slab in our DFT code (64 atoms): 21 s on 16 vCPUs (AMD EPYC).", "rev-vdW-DF2 single point on a slab in our DFT code, with a search for lower electronic states, 3 runs (64 to 77 atoms): 12 to 180 s each on 16 vCPUs (AMD EPYC).", "r²SCAN+rVV10 single point on a slab in our DFT code, with a search for lower electronic states, 2 runs (64 to 77 atoms): 72 to 150 s each on 16 vCPUs (AMD EPYC).", "optB88-vdW single point on a slab in our DFT code, with a search for lower electronic states, 2 runs (64 to 77 atoms): 21 to 68 s each on 16 vCPUs (AMD EPYC, Intel Xeon).", "RPBE single point on a slab in our DFT code, with a search for lower electronic states, 2 runs (64 to 77 atoms): 18 to 58 s each on 16 vCPUs (AMD EPYC).", "searches for saddles and their ends with a learned potential, and not DFT (77 atoms): 31 s on one shared H100.", "rev-vdW-DF2 force constants of an adsorbate by finite differences in our DFT code, 3 runs (77 atoms): 286 to 752 s each on 16 vCPUs (AMD EPYC, Intel Xeon)."]}